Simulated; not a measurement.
{"title": "Selective deposition: a molecule's loss from a full layer of HCOOH [formic acid] on bare Cu(111), by H₂ [hydrogen]", "notation": "A star marks what is bound to the surface. Where an atom or a bond is called the face's, it may be the layer's.", "scope": "Only a few sorts of loss were searched, and “the by-product” is whatever leaves the layer. The co-reactant has to react within the layer. Any that splits elsewhere on the metal and diffuses in is left out. No other isomer of what leaves was searched.", "series": [{"series": "Selective deposition: a molecule's loss from a layer of HCOOH [formic acid] on each surface, by H₂ [hydrogen]", "what_changes": "the surface"}, {"series": "Selective deposition: a molecule's loss from a layer of each inhibitor on bare Cu(111), by H₂ [hydrogen]", "what_changes": "the inhibitor"}, {"series": "Selective deposition: a molecule's loss from a layer of HCOOH [formic acid] on bare Cu(111), by each co-reactant", "what_changes": "the co-reactant"}], "method": {"slab": "The slab was cut from the bulk crystal, with 4 atomic layers. The lowest 2 are held at the bulk's places. Its pattern was then repeated in a wider cell. It carries a layer of CHO₂ from HCOOH, held by O–Cu bonds (HCOOH → CHO₂* + ½ H₂), with 10 in the cell, or 6.7 per nm². Learned potentials proposed that packing, and it's full by our own criterion. For each sort of loss up to three molecules were tried, from the half that the potential finds better held (or the nearest pairs, for a disulfide), and the easiest is given. A weaker one may go sooner, and the last ones later. For this record DFT relaxed all but the 54 held atoms of the slab's 148 (Cu₁₀₈C₁₀H₁₀O₂₀), in a periodic cell of 13.08 by 13.08 Å at 120° (1.48 nm²) that is 25 Å high.", "dft": "Plane-wave PAW DFT, with a cutoff of 540 eV (around which the plane waves fade out), a 2×2 mesh of k-points shifted from Γ by 0.5 and 0.5 of a step, Gaussian smearing of 0.2 eV and a dipole correction. Each gas is one molecule in a box, at the same cutoff. Structures were converged on r²SCAN+rVV10's own forces, to 0.03 eV/Å unless a doubt says otherwise, by our optimiser, in which a learned potential only chooses the next point. Each energy is then a single point with a search for lower electronic states, magnetic ones included. The values in optB88-vdW, rev-vdW-DF2 and RPBE are such single points on r²SCAN+rVV10's structures, and not those methods' own minima or saddles. RPBE has no dispersion term, so can put a state that dispersion binds, as it does a large adsorbed molecule, far too high.", "search_for_poses": "The bound state is the lowest unreacted one that the searches for reactions met, so only places near the reacting sites were tried.", "search_for_reactions": "The sorts of reaction were chosen by rule, from the molecule's groups and the face's sites. Each was searched with the potential PET-MAD (PET-MAD-S 1.6, learned from r²SCAN without spin), with D3(BJ) added, from many docked starts at a few sites of each kind, by climbing from half-made bonds and by driving them. DFT followed the likeliest paths of the likeliest sorts, going by their tops and by how firmly their products are held. A product is its own path's, and a lower one may lie at another site. A saddle has a negative curvature in DFT, and was followed down on both sides. No barrier was searched for between the gas, the bound state and a path's own start. A lower path, or another reaction altogether, may exist.", "warnings": "The optimiser's points go through the program's interface for dynamics, which can warn of a trajectory's energy whenever the search jumps to an unrelated structure. A real change of electronic state at a given structure shows against its single point, and is then listed as a doubt.", "states": "All of these are r²SCAN+rVV10's, unless a key names another method. An atom's number is its place in the cell, and a bonded neighbour is any atom within about 1.3 times the sum of the covalent radii, which at a saddle can be a mere contact. Energies count from the surface before the step, with any arriving gas far away. An imaginary wavenumber is from DFT's curvature along a direction that the optimiser's model gave, so its size is a lower limit. Where a molecule has no bound empty level, its LUMO is a state of its box. The dipole is the whole cell's, and is positive where its positive end is on top. Lists of vibrations hold the other atoms still, and so can give a smaller imaginary one. Positions are those of the molecule and the atoms that hold it, with the vacuum along +z."}, "known_errors": ["This method's transition states missed our check against measurements: r²SCAN+rVV10 put 18 of 19, mostly of small molecules on silicon and metals, lower against the gas than experiments do, and was off by 0.38 eV on average (76% of their mean size, or 3.7 decades in a rate at 250 °C), and rev-vdW-DF2 by 0.30 eV (59%). A second check judged r²SCAN+rVV10's mean errors by pass marks that we fixed beforehand. Its measurements are mostly of small molecules, and its desorptions mostly of weakly bound ones, near 200 K. The 55 free-energy barriers to desorption from metals were 22% off, mostly too high, which passes, but is no better than guessing one value for all (rev-vdW-DF2 was 30% off, mostly too low, and misses). Without Au and Ag r²SCAN+rVV10's error is 32%, which would miss. The 31 on bare oxides and graphite were 18% off, which passes (rev-vdW-DF2 was 29% off, and misses). The 20 prefactors of desorption were 1.5 decades off, mostly too high, which only just passes, but is no better than guessing one value for all. The 16 free-energy barriers to a first reaction on metals were 26% off, mostly too low, which misses (rev-vdW-DF2 was 26% off, mostly too low, and misses). The 14 free-energy barriers to a layer's decomposition on metals were 51% off, mostly too high, which misses, and is no better than guessing one value for all (rev-vdW-DF2 was 50% off, and misses). The worst was four times too high, in a perfect layer that left its fragments no free site, and 3 more layers gave no value. The 10 chances that a precursor reacts at a collision were 4.2 decades off, too high in 8, which misses, and is no better than guessing one value for all (rev-vdW-DF2 was 4.0 decades off, too high in 8, and misses). About half of those references are our estimates from the dose that saturates a face, whereas the calculation is for its best site. The 12 chances that H₂ or CH₄ reacts at a collision with a metal were 1.6 decades off, too high in 12, which passes (rev-vdW-DF2 was 1.0 decades off, too high in 10, and passes). The 43 full layers' densities were 27% off, which misses. On metals the outcome was right for 42 of 43 molecules that react on heating, and 18 of 27 that leave whole, which misses. Another 5 of its slowest cases hadn't ended. No rate was checked for a precursor of Mo, Ru or Hf, on a native oxide, or for any precursor on a layer.", "Outside the rates, energies are electronic ones, extrapolated to no smearing, with no zero-point, thermal or entropy terms and no spin–orbit coupling. They hold for this slab and coverage, and the slab's size wasn't varied for this case.", "The layer is one small, perfect patch, and its neighbours' rearranging adds noise to every energy. A molecule beside a gap, a step or an earlier loss may go much sooner. One that has made further bonds to the face or to its neighbours, which this layer leaves out, may go much later.", "These are calculated steps on ideal slabs, and no forecast of whether or where a film grows, even where the methods agree. A rule that we built on such steps called 22 of 50 published cases of selective deposition rightly (44%), where always saying “no selectivity” gets 25."], "binding": {"value": {"quantity": "adsorption energy, which is negative where it binds. With its sign turned it's the barrier to desorption, if none lies in the way of adsorption"}, "held_by": "no bond or hydrogen bond, going by distances", "shortest_distances_Å": {"its H to the face's O": 2.53}, "states": {"the surface alone": {"bonded_neighbours_Å": {"O111": "C110 1.27, Cu95 2.14, Cu90 2.19", "O133": "C134 1.26, Cu91 2.01"}, "bader_charges_e": {"O111": -1.22, "O133": -1.22}, "work_function_eV": 3.89, "dipole_e_Å": 0.85}, "the free molecule": {"bonded_neighbours_Å": {"H149": "H150 0.74"}, "bader_charges_e": {"H149": 0.0}, "homo_lumo_gap_eV": {"r²SCAN+rVV10": 10.91}}, "the bound molecule": {"bonded_neighbours_Å": {"O111": "C110 1.27, Cu95 2.15, Cu90 2.18", "O133": "C134 1.26, Cu91 2.01", "H149": "H150 0.75"}, "bader_charges_e": {"O111": -1.23, "O133": -1.22, "H149": 0.05, "sum over the atoms from the gas": 0.0}, "work_function_eV": 3.93, "dipole_e_Å": 0.82}}, "vibrations": {"method": "r²SCAN+rVV10, harmonic, with imaginary wavenumbers written as negative", "moving_atoms": "H2", "zero_point_energy_less_the_reactants_eV": 0.07, "wavenumbers_per_cm": [4341, 392, 371, 211, 147, 128]}, "positions_Å": "Cu90 0.77 -1.32 12.12; Cu91 2.90 0.04 12.15; Cu95 2.86 -2.54 12.12; C110 1.32 -2.93 14.59; O111 1.82 -1.98 13.91; O133 2.79 0.73 14.03; C134 3.81 1.18 14.62; H149 1.45 -0.13 16.00; H150 1.35 -0.17 16.74"}, "reactions": [{"sort": "the group's replacement by the co-reactant", "equation": "CHO₂* + H₂ → HCOOH + H*", "reacting_bonds": {"where_the_path's_search_began": "at a Cu atom bonded to nine Cu and one O, for the third molecule that was tried", "bonds_to_form": ["H150–O119"], "bonds_to_break": ["H149–H150"], "pairs_that_the_search_drew_together": ["H149–Cu93"], "bonds_free_to_break_or_stay": ["O117–Cu88", "O117–Cu89", "O119–Cu93"]}, "outcome": "One saddle was found on the path.", "values": [{"quantity": "barrier, from the bound molecule to the highest saddle"}, {"quantity": "energy of the highest saddle, from the reactants apart", "eV": {"optB88-vdW": 0.51, "rev-vdW-DF2": 0.46, "RPBE": 0.63}}, {"quantity": "reaction energy with all the products on the surface, from the reactants apart", "eV": {"r²SCAN+rVV10": -0.5, "optB88-vdW": -0.49, "rev-vdW-DF2": -0.56}}, {"quantity": "reaction energy with the by-product in the gas, from the reactants apart", "eV": {"r²SCAN+rVV10": 0.57, "optB88-vdW": 0.5, "rev-vdW-DF2": 0.32, "RPBE": -0.54}, "agreement": "The slab's 3 methods with dispersion agree on the sign, and span 0.25 eV, or 44% of r²SCAN+rVV10's value. RPBE, without dispersion, has the opposite sign to r²SCAN+rVV10."}, {"quantity": "desorption energy of the by-product, which includes the surface's relaxation afterwards, with no barrier searched for"}], "states": [{"state": "the path's start", "is": "a minimum", "energy_eV": 0.17, "lengths_Å": {"H150–O119": 2.65, "H149–H150": 0.77, "H149–Cu93": 1.84, "O117–Cu88": 2.03, "O117–Cu89": 2.1, "O119–Cu93": 4.15}, "other_bonds_since_the_reactants": "Cu107–O117 formed, and Cu98–O137, Cu99–O115 and Cu107–O129 parted"}, {"state": "the saddle", "is": "a saddle", "lengths_Å": {"H150–O119": 1.31, "H149–H150": 0.96, "H149–Cu93": 1.63, "O117–Cu88": 2.16, "O117–Cu89": 2.12, "O119–Cu93": 3.48}, "angles_deg": {"H149–H150–O119": 170, "Cu93–O119–H150": 18}, "imaginary_wavenumber_per_cm": 886, "bonded_neighbours_Å": {"Cu88": "O117 2.16, 9 Cu at 2.43 to 2.57", "Cu89": "O117 2.12, 9 Cu at 2.44 to 2.55", "Cu93": "H149 1.63, 9 Cu at 2.45 to 2.55", "O117": "C118 1.28, Cu107 2.11, Cu89 2.12, Cu88 2.16", "O119": "C118 1.24", "H149": "H150 0.96, Cu93 1.63", "H150": "H149 0.96"}, "bader_charges_e": {"Cu88": 0.2, "Cu89": 0.22, "Cu93": 0.11, "O117": -1.25, "O119": -1.16, "H149": -0.31, "H150": 0.41}, "work_function_eV": 4.02, "dipole_e_Å": 0.74, "other_bonds_since_the_reactants": "Cu107–O117 formed, and Cu98–O137 and Cu107–O129 parted"}, {"state": "the path's end", "is": "a minimum", "energy_eV": -0.5, "lengths_Å": {"H150–O119": 1.04, "H149–H150": 3.36, "H149–Cu93": 1.72, "O117–Cu88": 2.23, "O117–Cu89": 2.11, "O119–Cu93": 4.33}, "bonded_neighbours_Å": {"Cu88": "O117 2.23, 9 Cu at 2.44 to 2.56", "Cu89": "O117 2.11, 9 Cu at 2.46 to 2.52", "Cu93": "H149 1.72, 9 Cu at 2.43 to 2.56", "O117": "C118 1.24, Cu89 2.11, Cu88 2.23", "O119": "H150 1.04, C118 1.29", "H149": "Cu94 1.69, Cu93 1.72, Cu98 1.75", "H150": "O119 1.04"}, "bader_charges_e": {"Cu88": 0.19, "Cu89": 0.18, "Cu93": 0.14, "O117": -1.26, "O119": -1.22, "H149": -0.29, "H150": 0.66}, "work_function_eV": 3.88, "dipole_e_Å": 0.86, "other_bonds_since_the_reactants": "Cu94–H149 and Cu98–H149 formed, and Cu94–O115, Cu98–O137 and Cu107–O129 parted"}, {"state": "the surface after the step", "is": "a minimum", "lengths_Å": {"H149–Cu93": 1.7}, "bonded_neighbours_Å": {"Cu88": "9 Cu at 2.42 to 2.55", "Cu89": "9 Cu at 2.42 to 2.54", "Cu93": "H149 1.70, 9 Cu at 2.43 to 2.53", "H149": "Cu93 1.70, Cu94 1.71, Cu98 1.72"}, "bader_charges_e": {"Cu88": 0.07, "Cu89": 0.06, "Cu93": 0.14, "H149": -0.28}, "work_function_eV": 4.11, "dipole_e_Å": 0.68, "other_bonds_since_the_reactants": "Cu94–H149 and Cu98–H149 formed, and Cu98–O137 and Cu107–O129 parted"}, {"state": "the leaving gas", "is": "a molecule of CH₂O₂", "lengths_Å": {"H150–O119": 0.97}, "bonded_neighbours_Å": {"O117": "C118 1.20", "O119": "H150 0.97, C118 1.34", "H150": "O119 0.97"}, "bader_charges_e": {"O117": -1.21, "O119": -1.15, "H150": 0.59}, "homo_lumo_gap_eV": {"r²SCAN+rVV10": 6.07}}], "vibrations_at_its_top": {"method": "r²SCAN+rVV10, harmonic, with imaginary wavenumbers written as negative", "moving_atoms": "CH3O2", "zero_point_energy_less_the_reactants_eV": 0.06, "wavenumbers_per_cm": [3031, 1834, 1572, 1410, 1365, 1326, 1142, 1016, 894, 737, 425, 256, 185, 177, 146, 88, 77, -898]}, "positions_Å": {"the saddle": "Cu88 5.06 3.72 12.06; Cu89 7.23 4.99 12.04; Cu93 7.30 2.51 12.13; Cu107 5.04 6.29 12.09; O117 5.80 5.03 13.61; C118 5.97 4.77 14.85; O119 6.68 3.84 15.28; H120 5.44 5.41 15.56; H149 7.79 2.71 13.67; H150 7.23 3.18 14.30", "the surface after the step": "Cu88 5.10 3.76 12.06; Cu89 7.18 4.99 12.06; Cu93 7.27 2.53 12.10; Cu94 9.37 3.77 12.16; Cu98 9.42 1.28 12.09; H149 8.68 2.50 13.06"}}], "run_times": ["r²SCAN+rVV10 relaxation, with the learned potential PET-MAD choosing the steps, 6 runs (145 to 150 atoms): 172 to 524 s each on 16 vCPUs (AMD EPYC, Intel Xeon).", "r²SCAN+rVV10 single point, with a search for lower electronic states, 9 runs (145 to 150 atoms): 890 to 2,670 s each on 16 vCPUs (AMD EPYC, Intel Xeon).", "r²SCAN+rVV10 relaxation of a molecule in the DFT code, with the learned potential PET-MAD choosing the steps, 2 runs (2 to 5 atoms): 13 to 22 s each on 8 vCPUs (AMD EPYC, Intel Xeon).", "r²SCAN+rVV10 single point of a molecule in the DFT code, with a search for lower electronic states, 2 runs (2 to 5 atoms): 18 to 25 s each on 8 vCPUs (AMD EPYC, Intel Xeon).", "search for the step's paths with the learned potential PET-MAD and D3(BJ) (150 atoms): 4,647 s on 32 vCPUs (Intel Xeon).", "r²SCAN+rVV10 search for saddles and their ends in the DFT code, with the learned potential PET-MAD choosing the steps (150 atoms): 5,351 s on 16 vCPUs (Intel Xeon).", "anneals by molecular dynamics, and relaxations with a learned potential, and not DFT (145 atoms): 52 s on one shared H100.", "rev-vdW-DF2 single point of a molecule in the DFT code, with a search for lower electronic states, 2 runs (2 to 5 atoms): 10 to 37 s each on 8 vCPUs (AMD EPYC, Intel Xeon).", "optB88-vdW single point of a molecule in the DFT code, with a search for lower electronic states, 2 runs (2 to 5 atoms): 10 to 36 s each on 8 vCPUs (AMD EPYC, Intel Xeon).", "RPBE single point of a molecule in the DFT code, with a search for lower electronic states, 2 runs (2 to 5 atoms): 6 to 23 s each on 8 vCPUs (AMD EPYC, Intel Xeon).", "rev-vdW-DF2 single point, with a search for lower electronic states (148 atoms): 1,001 s on 16 vCPUs (AMD EPYC).", "optB88-vdW single point, with a search for lower electronic states (148 atoms): 567 s on 16 vCPUs (AMD EPYC).", "RPBE single point, with a search for lower electronic states (148 atoms): 483 s on 16 vCPUs (AMD EPYC).", "rev-vdW-DF2 single points on 4 structures in the DFT code, with a search for lower electronic states (150 atoms): 4,072 s on 16 vCPUs (Intel Xeon).", "optB88-vdW single points on 4 structures in the DFT code, with a search for lower electronic states (150 atoms): 4,576 s on 16 vCPUs (Intel Xeon).", "RPBE single points on 4 structures in the DFT code, with a search for lower electronic states (150 atoms): 2,639 s on 16 vCPUs (Intel Xeon).", "r²SCAN+rVV10 force constants by finite differences in the DFT code, 6 runs (145 to 150 atoms): 518 to 4,978 s each on 16 vCPUs (AMD EPYC, Intel Xeon).", "r²SCAN+rVV10 force constants by finite differences in the DFT code, 2 runs (2 to 5 atoms): 25 to 351 s each on 8 vCPUs (AMD EPYC, Intel Xeon)."]}